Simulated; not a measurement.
{"formula": "NaLaFeWO6", "space_group": "P2_1", "property": "refractive index and optical absorption", "method": {"name": "r²SCAN+U by independent particles, moved to HSE06's gap, without excitons, local fields, phonons or spin–orbit coupling", "program": "dft", "known_error": "We have no test on magnets, and in our tests on 54 other crystals with direct gaps over 1.2 eV, it missed the refractive index measured below the gap by 3% on average."}, "notes": ["Those differ slightly, which adds to the error of any difference between the runs, and can by itself fail a check.", "In a magnet one shift for all transitions is crude, and those within an ion's own shell, which colour many such crystals, are missing. If p, d or f levels of W form a band edge, spin–orbit coupling mixes them, which can brighten a weak or forbidden transition, though not one that parity forbids, and can shrink the spread between polarisations. r²SCAN+U misplaces the f levels of La, so the transitions from or to them are unreliable.", "Spin–orbit coupling, which is left out, narrows the band gap by an estimated 0.11 eV, and may move the onsets by as much.", "The onsets share the error of HSE06's gap. In our tests on 44 magnetic insulators of 3d metals, HSE06 missed the measured gap, mostly an edge of absorption, by 0.7 eV on average, and was usually too wide.", "The remaining notes are on the crystal's structure and ground state.", "In our tests on oxides, the gap in r²SCAN with a U missed measured ones by 0.5 eV on average, and was about as often too wide as too narrow.", "With spin–orbit coupling a gap in r²SCAN+U is usually too narrow, so it needn't be nearer the real one than the gap without.", "r²SCAN+U can choose the wrong magnetic order, or give one to a crystal that really has none."], "caution": "Some of these results are doubtful; see the notes after them.", "structure": {"cell": {"a": 5.594, "b": 5.629, "c": 7.818, "beta": 90.08}, "sites": [["Na", "2a", 0.2411, 0, 0.4997], ["La", "2a", 0.2555, 0.9378, -0.0006], ["Fe", "2a", 0.2506, 0.47, 0.2545], ["W", "2a", 0.2489, 0.4728, 0.7312], ["O", "2a", 0.0198, 0.777, 0.2804], ["O", "2a", 0.0629, 0.7508, 0.718], ["O", "2a", 0.1717, 0.4879, 0.9963], ["O", "2a", 0.3349, 0.4523, 0.507], ["O", "2a", 0.4556, 0.2117, 0.8018], ["O", "2a", 0.485, 0.1786, 0.1981]], "relaxed_in": "r²SCAN+U (U = 2.5 eV on Fe and 3 eV on W)", "starting_structure": "a calculated one from the Materials Project"}, "values": {"refractive_index_at_long_wavelengths": 2.2, "electronic_permittivity": 4.83, "refractive_index_at_589_nm": 2.33, "refractive_index_at_589_nm_by_polarisation": {"along c": 2.2, "along a": 2.38, "along b": 2.39}, "birefringence_at_long_wavelengths": 0.108, "birefringence_at_589_nm": 0.194, "abbe_number": null, "onset_of_direct_absorption_at_1_per_μm_eV": 2.48, "onset_above_band_gap_eV": 0.09, "onset_of_direct_absorption_at_10_per_μm_eV": 2.84, "direct_absorption_at_589_nm_per_μm": 0, "efficiency_of_an_ideal_solar_cell_0.5_μm_thick_by_direct_absorption_percent": 10.9}, "ground_state": {"method": "r²SCAN+U", "program": "dft", "energy_above_hull_meV_per_atom": 0, "magnetic_order": "antiferromagnetic"}, "notes_on_the_results": {"notes": ["Every transition is moved up by 0.42 eV, which makes the least direct gap 2.43 eV, as in HSE06. The band gap in HSE06 is 2.40 eV, and without phonons nothing is absorbed between the two.", "The transition across r²SCAN+U's least direct gap is forbidden or nearly so: its Kane energy 2|p|²/m is under 0.01 eV. The first transition at that point whose mean Kane energy is 1 eV or more lies 2.62 eV higher.", "Some polarisation reaches 1 per μm at 2.46 eV, but from 3.30 to 3.73 eV none does, and only at 3.78 eV do they all. The first polarisation lies along b and the last at 8° from c, 90° apart. In between, the strongest absorption falls back to 0.00 per μm, at 3.63 eV.", "Up to 9 eV, the mean ε₂, smoothed, has peaks of 1.8 at 2.9 eV, 2.0 at 4.0 eV and 6.6 at 5.8 eV.", "The mean index rises by 0.1916 from 656 to 486 nm, for an Abbe number of 6.9, which doesn't count, since the crystal absorbs at or near those wavelengths.", "Sunlight (AM1.5G) offers 7.6 mA/cm² above the band gap of 2.40 eV, of which a film 500 nm thick on a mirror, with no reflection at its front, absorbs 5.7. With only the radiative loss of a perfect absorber with that gap, a film's efficiency would be 10.9%.", "A weaker band lies below the main absorption, and the onset at 1 per μm may be either's.", "The remaining notes are on the crystal's structure and ground state.", "The lowest calculated mixture of competing phases rests on the fitted energy of Fe, with which that metal's compounds are usually off by 0.1 eV for each of its atoms, and seldom by over 0.3. Alloys and other metal-rich compounds of Fe are left out in r²SCAN+U, and one of them might lower the mixture.", "The ground state's band edges weren't searched for again with spin–orbit coupling, so its gap with that may be too wide."]}, "run_times": {"this_property": ["HSE06 single point with band energies (40 atoms, 18 k-points, bands at 7 k-points, spin-polarised): 3.1 min on 32 vCPUs (AMD EPYC).", "PBEsol+U single point, 2 runs (40 atoms, 9 k-points, spin-polarised): 31 to 34 s each on 4 vCPUs (AMD EPYC).", "PBEsol+U search for the lowest filling of the orbitals (40 atoms, 9 k-points, spin-polarised, light settings): 5.6 min on 4 vCPUs (AMD EPYC).", "HSE06 single point with band energies (40 atoms, 18 k-points, bands at 7 k-points, spin-polarised): 21 min on 32 vCPUs (AMD EPYC).", "r²SCAN+U single point with independent-particle optics, 2 runs (40 atoms, 80 k-points, spin-polarised): 3.8 min (1 k-point for the optics, 143 empty bands) and 38 min (198 empty bands) on 16 vCPUs (AMD EPYC).", "Together these used 24 vCPU-hours."]}}